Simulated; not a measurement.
{"material": "amorphous SiO₂/largely crystalline HfO₂ with an oxide layer of 50% Sc and 50% Zr", "family": "dipole layers between amorphous silica and largely crystalline hafnia", "design": {"dopant": "Sc", "codopant": "Zr", "share": 50}, "added_cations_1e14_per_cm2": {"Sc": 3.63, "Zr": 3.63}, "method": "Learned potentials made this structure. NEP89 quenched the two films, and PET-MAD relaxed them, and then, with every mass set to 25 u, melted the middle of the stack at 5000 K, held it at 3200 K for 4.5 ps, cooled it to 1400 K in 9 ps and then to 100 K, and relaxed it. r²SCAN at 500 eV (PAW, Γ point, dipole correction) then relaxed it for up to 12 steps, towards 0.12 eV/Å. Atoms tagged 0 stayed where the potentials put them, and those tagged 2 moved as one body. The undoped stacks' and crystalline oxides' values were calculated beforehand in the DFT code, with the same PAW files. A threshold shift is the vacuum step of a blank, which is the same stack with a layer of HfO₂, less this stack's.", "check_against_measurements": "This method missed its check: for six elements, differences between mean shifts were 0.32 V off, where 0.25 was allowed and predicting no change gives 0.44. That supports a large change's direction, and not its size. The other quantities are unchecked. Measured with Sc alone, in other stacks: −0.05 V for a whole film of its oxide, with fixed charge taken out (Adachi et al., ECS Transactions 11(4), 157, 2007). No measured shift was compared for Zr.", "limits": "There is no silicon channel, gate metal or fixed charge, and the layer was put at the interface by hand. The potentials have no explicit long-range electrostatics. PET-MAD's energies favour large dipoles more than r²SCAN's do, so it probably exaggerates differences between layers. The slab's free faces can set its gap. The melt's height is fixed by an assumed volume for each oxide, which the added thickness mostly repeats.", "note": "This is one small glass. Its step scatters from glass to glass by 0.6 to 1.2 V, depending on the layer, so only the mean of many is a prediction. A state's shares are as the DFT code divides it among the atoms, and another division would give other shares.", "zero_of_the_shifts": "The blank only adds HfO₂ to HfO₂, which should shift nothing, yet its vacuum step lies 0.26 ± 0.05 V from that of the stack with no layer, for an unknown cause. So the zero of these shifts is unsure by about that much, and those from the blank were mostly more negative than the measured ones. This layer's mean shift is negative from the blank and positive from the stack with no layer, so the calculation doesn't show which way it moves a threshold.", "threshold_shift_of_all_cells_V": {"mean": -0.01, "standard_error": 0.059, "cells": 127, "mean_from_the_stack_with_no_layer": 0.251}, "r2SCAN": {"vacuum_step_hafnia_less_silica_eV": -2.259, "slab_gap_eV": 3.319, "highest_filled_state_shares": {"Si": 0.01, "O": 0.95, "Hf": 0.02, "Sc": 0.01, "Zr": 0.01}, "lowest_empty_state_shares": {"Si": 0.0, "O": 0.41, "Hf": 0.58, "Sc": 0.0, "Zr": 0.01}, "threshold_shift_V": 0.427, "largest_force_left_eV_per_angstrom": 0.116, "dopants": {"Sc": {"effective_coordination_number": 5.34, "oxygen_bond_angstrom": 2.113, "share_of_its_oxygens_on_Si": 0.4, "share_of_its_oxygens_on_Hf": 0.6}, "Zr": {"effective_coordination_number": 5.01, "oxygen_bond_angstrom": 2.078, "share_of_its_oxygens_on_Si": 0.43, "share_of_its_oxygens_on_Hf": 0.57}}, "Si_O_Si_bridges": 41, "oxygens_on_one_Si": 14, "O_O_bonds": 0}, "structure_from_the_learned_potentials": {"cell_angstrom": [10.5, 10.5, 29.0], "elements": "Si O O O O Si O Si O O O O O O O O Si O O O O Si Si O Si Si Si Si O O O O O O O O O Si O O O Si Si O O O Si O Si Si Si Si O O Si O O O O O O O Si Si O O Si Si O Si O O Hf O O O Hf O O Hf O Hf Hf Hf O O O Hf Hf Hf O O O O O O O O O O O Hf O Hf Hf O O O Hf Hf O Hf O Hf O O O O O Hf Hf O O O O O Hf O O O O Hf Hf O Hf O O O O O O O Hf Hf O Sc O Sc O Sc O Zr O Zr O O O Zr Zr O O Sc O O O O", "tags": "1111100110011010000000000111011101111111110010011001101101101011000000012121111111212112121212121221222211211111112122222122211122122111222212221111111111111111111111", "positions_angstrom": [[1.549, 9.508, 11.497], [6.083, 0.671, 14.871], [0.83, 1.724, 12.489], [2.201, 8.068, 11.148], [4.149, 0.141, 10.511], [8.188, 0.898, 6.934], [1.486, 5.811, 5.285], [4.232, 10.458, 12.116], [9.312, 1.209, 17.867], [5.612, 6.841, 7.281], [10.018, 4.666, 8.544], [5.807, 6.313, 11.711], [9.062, 5.377, 12.423], [2.063, 1.444, 7.905], [8.459, 0.195, 12.871], [3.98, 1.221, 5.956], [5.26, 0.381, 6.527], [0.76, 6.857, 7.6], [5.217, 0.581, 8.127], [10.128, 4.132, 6.038], [8.543, 2.496, 7.26], [6.962, 6.324, 8.08], [1.515, 7.2, 6.194], [6.756, 0.891, 6.122], [4.861, 9.972, 9.236], [2.514, 6.589, 10.744], [0.421, 2.484, 11.119], [8.76, 3.792, 12.678], [9.312, 0.175, 5.96], [2.651, 10.112, 12.593], [4.396, 4.136, 11.087], [2.619, 5.707, 12.14], [3.102, 7.544, 6.408], [10.372, 1.022, 15.212], [4.639, 1.377, 12.817], [5.096, 9.224, 12.634], [6.25, 9.377, 9.83], [0.112, 6.087, 15.454], [1.532, 10.279, 10.086], [0.136, 1.759, 9.66], [6.304, 5.437, 9.321], [4.779, 1.547, 14.44], [1.259, 4.335, 5.998], [4.125, 8.691, 8.543], [1.342, 5.906, 9.894], [7.865, 5.227, 7.214], [2.407, 1.551, 6.275], [8.784, 9.328, 10.471], [8.681, 6.645, 13.36], [0.943, 5.465, 8.421], [9.067, 4.085, 7.293], [7.741, 9.177, 9.262], [3.349, 1.037, 15.056], [0.387, 9.993, 7.824], [9.001, 9.421, 12.089], [9.552, 3.12, 13.963], [1.448, 0.438, 5.579], [9.454, 3.159, 11.35], [2.806, 3.647, 13.453], [7.754, 7.709, 8.513], [0.138, 9.301, 12.236], [8.077, 10.421, 8.279], [5.165, 5.51, 10.496], [2.95, 4.063, 11.884], [0.643, 8.482, 5.641], [5.111, 9.277, 6.202], [0.287, 9.986, 6.201], [4.492, 8.036, 7.086], [2.027, 2.975, 5.541], [0.948, 0.635, 8.825], [1.867, 4.512, 7.501], [1.783, 3.434, 10.933], [8.669, 9.665, 22.177], [6.552, 8.002, 17.724], [4.788, 9.658, 23.663], [3.772, 4.009, 18.493], [10.288, 1.072, 19.658], [6.112, 8.173, 15.148], [8.284, 10.109, 15.832], [2.752, 9.412, 18.043], [3.588, 1.005, 18.22], [5.355, 7.91, 19.58], [0.834, 0.904, 23.274], [7.686, 2.418, 17.966], [7.554, 0.916, 21.893], [0.903, 5.128, 18.501], [9.402, 5.811, 16.461], [6.085, 0.911, 23.287], [8.059, 6.363, 17.831], [3.426, 6.15, 22.183], [9.36, 8.228, 17.725], [1.979, 9.652, 23.701], [6.001, 2.682, 19.475], [4.788, 6.153, 23.664], [3.757, 6.053, 20.07], [1.98, 6.149, 23.701], [9.201, 9.733, 20.151], [7.233, 6.165, 23.715], [1.983, 2.65, 23.7], [9.208, 6.35, 19.816], [4.838, 4.409, 21.699], [0.836, 7.902, 23.278], [4.834, 0.906, 21.702], [0.835, 4.402, 23.277], [5.267, 4.56, 19.683], [0.828, 10.143, 18.648], [4.791, 2.661, 23.656], [9.977, 7.021, 14.262], [2.601, 5.981, 18.222], [10.256, 8.155, 19.475], [1.761, 2.835, 16.304], [5.222, 0.671, 19.51], [6.382, 0.751, 17.828], [10.055, 4.26, 19.571], [10.081, 0.916, 21.69], [0.867, 2.695, 19.696], [10.085, 7.91, 21.694], [4.838, 7.901, 21.705], [10.038, 9.665, 23.648], [6.085, 4.412, 23.289], [8.671, 6.165, 22.182], [3.463, 7.626, 14.207], [7.556, 7.913, 21.897], [7.234, 2.663, 23.709], [7.231, 9.663, 23.706], [6.521, 5.457, 16.791], [2.827, 5.726, 14.598], [7.276, 3.4, 13.207], [2.307, 0.902, 21.886], [10.039, 6.16, 23.656], [4.216, 9.473, 16.494], [8.669, 2.666, 22.178], [3.424, 9.652, 22.184], [3.537, 5.438, 16.47], [6.378, 9.744, 16.351], [1.655, 7.76, 18.864], [10.083, 4.413, 21.693], [2.312, 7.9, 21.893], [7.556, 4.418, 21.898], [2.308, 4.401, 21.887], [6.285, 9.598, 19.946], [10.042, 2.661, 23.65], [6.087, 7.909, 23.291], [3.424, 2.653, 22.179], [1.562, 9.543, 16.294], [8.319, 1.342, 14.5], [0.869, 4.815, 14.679], [6.564, 4.352, 14.93], [3.73, 9.582, 19.937], [5.182, 6.865, 16.402], [3.892, 6.378, 9.926], [5.572, 7.364, 13.373], [7.589, 2.78, 16.058], [0.957, 2.616, 14.367], [4.894, 2.966, 15.281], [8.786, 2.516, 20.075], [4.011, 7.593, 18.053], [3.496, 2.622, 16.917], [10.108, 10.158, 16.694], [8.258, 8.031, 12.614], [7.356, 6.159, 14.127], [2.949, 9.49, 14.9], [4.926, 5.645, 14.42], [6.433, 6.145, 19.529], [8.384, 4.32, 18.387], [1.484, 6.768, 15.994]]}, "structure_after_r2SCAN": {"cell_angstrom": [10.5, 10.5, 29.0], "elements": "Si O O O O Si O Si O O O O O O O O Si O O O O Si Si O Si Si Si Si O O O O O O O O O Si O O O Si Si O O O Si O Si Si Si Si O O Si O O O O O O O Si Si O O Si Si O Si O O Hf O O O Hf O O Hf O Hf Hf Hf O O O Hf Hf Hf O O O O O O O O O O O Hf O Hf Hf O O O Hf Hf O Hf O Hf O O O O O Hf Hf O O O O O Hf O O O O Hf Hf O Hf O O O O O O O Hf Hf O Sc O Sc O Sc O Zr O Zr O O O Zr Zr O O Sc O O O O", "tags": "1111100110011010000000000111011101111111110010011001101101101011000000012121111111212112121212121221222211211111112122222122211122122111222212221111111111111111111111", "positions_angstrom": [[1.6, 9.49, 11.47], [6.244, 0.6, 14.758], [0.907, 1.71, 12.373], [2.294, 8.065, 11.144], [4.139, 0.136, 10.498], [8.188, 0.898, 6.934], [1.486, 5.811, 5.285], [4.259, 10.451, 12.088], [9.436, 1.044, 17.652], [5.612, 6.841, 7.281], [10.018, 4.666, 8.544], [5.935, 6.282, 11.621], [9.288, 5.421, 12.544], [2.063, 1.444, 7.905], [8.53, 0.196, 12.741], [3.98, 1.221, 5.956], [5.26, 0.381, 6.527], [0.76, 6.857, 7.6], [5.217, 0.581, 8.127], [10.128, 4.132, 6.038], [8.543, 2.496, 7.26], [6.962, 6.324, 8.08], [1.515, 7.2, 6.194], [6.756, 0.891, 6.122], [4.861, 9.972, 9.236], [2.575, 6.575, 10.713], [0.492, 2.516, 11.038], [8.9, 3.838, 12.65], [9.312, 0.175, 5.96], [2.678, 10.126, 12.571], [4.488, 4.096, 11.021], [2.709, 5.657, 12.087], [3.102, 7.544, 6.408], [10.538, 0.911, 15.063], [4.758, 1.354, 12.74], [5.042, 9.188, 12.673], [6.255, 9.387, 9.84], [0.249, 5.938, 15.463], [1.549, 10.272, 10.072], [0.124, 1.762, 9.624], [6.338, 5.376, 9.269], [4.939, 1.489, 14.362], [1.259, 4.335, 5.998], [4.125, 8.691, 8.543], [1.381, 5.912, 9.886], [7.865, 5.227, 7.214], [2.407, 1.551, 6.275], [8.81, 9.242, 10.447], [8.835, 6.666, 13.478], [0.943, 5.465, 8.421], [9.067, 4.085, 7.293], [7.743, 9.172, 9.251], [3.516, 0.984, 14.98], [0.387, 9.993, 7.824], [9.071, 9.378, 12.043], [9.641, 3.038, 13.894], [1.448, 0.438, 5.579], [9.585, 3.28, 11.294], [2.92, 3.571, 13.354], [7.754, 7.709, 8.513], [0.199, 9.245, 12.206], [8.077, 10.421, 8.279], [5.227, 5.473, 10.444], [3.04, 4.019, 11.792], [0.643, 8.482, 5.641], [5.111, 9.277, 6.202], [0.287, 9.986, 6.201], [4.492, 8.036, 7.086], [2.027, 2.975, 5.541], [0.948, 0.635, 8.825], [1.867, 4.512, 7.501], [1.879, 3.415, 10.827], [8.881, 9.54, 21.965], [6.699, 7.866, 17.528], [5.0, 9.533, 23.451], [3.849, 3.903, 18.447], [10.436, 0.924, 19.422], [6.177, 8.118, 15.009], [8.444, 9.955, 15.64], [2.9, 9.321, 17.855], [3.723, 0.959, 18.066], [5.481, 7.794, 19.371], [1.046, 0.778, 23.062], [7.836, 2.288, 17.822], [7.766, 0.791, 21.682], [1.05, 5.132, 18.517], [9.532, 5.524, 16.408], [6.297, 0.786, 23.076], [8.179, 6.23, 17.746], [3.638, 6.024, 21.971], [9.522, 8.014, 17.545], [2.191, 9.526, 23.49], [6.14, 2.576, 19.284], [5.0, 6.028, 23.453], [3.982, 5.999, 19.874], [2.192, 6.023, 23.49], [9.408, 9.584, 19.937], [7.445, 6.04, 23.504], [2.195, 2.525, 23.489], [9.328, 6.226, 19.674], [5.05, 4.283, 21.488], [1.048, 7.776, 23.066], [5.046, 0.781, 21.49], [1.047, 4.276, 23.065], [5.464, 4.476, 19.45], [0.981, 10.045, 18.36], [5.003, 2.535, 23.445], [10.108, 7.059, 14.43], [2.744, 5.866, 18.022], [10.438, 7.979, 19.281], [1.874, 2.802, 16.166], [5.354, 0.581, 19.305], [6.544, 0.654, 17.656], [10.2, 4.11, 19.397], [10.293, 0.79, 21.478], [0.997, 2.56, 19.455], [10.297, 7.785, 21.483], [5.05, 7.776, 21.493], [10.25, 9.54, 23.436], [6.297, 4.286, 23.078], [8.883, 6.039, 21.971], [3.565, 7.463, 14.215], [7.768, 7.788, 21.685], [7.446, 2.537, 23.498], [7.443, 9.537, 23.495], [6.561, 5.266, 16.801], [2.962, 5.552, 14.51], [7.388, 3.482, 13.087], [2.519, 0.776, 21.674], [10.252, 6.034, 23.444], [4.401, 9.447, 16.391], [8.881, 2.54, 21.967], [3.636, 9.527, 21.972], [3.712, 5.119, 16.327], [6.543, 9.644, 16.222], [1.846, 7.693, 18.719], [10.295, 4.288, 21.482], [2.524, 7.775, 21.681], [7.768, 4.293, 21.687], [2.52, 4.276, 21.676], [6.411, 9.486, 19.713], [10.254, 2.536, 23.438], [6.299, 7.783, 23.08], [3.636, 2.528, 21.967], [1.737, 9.329, 16.052], [8.451, 1.249, 14.408], [0.96, 4.766, 14.514], [6.716, 4.265, 14.853], [3.878, 9.465, 19.73], [5.328, 6.725, 16.243], [3.952, 6.357, 9.902], [5.651, 7.29, 13.284], [7.741, 2.682, 15.924], [1.055, 2.544, 14.255], [5.066, 2.904, 15.182], [8.937, 2.341, 19.876], [4.142, 7.45, 17.798], [3.622, 2.625, 16.78], [10.285, 9.983, 16.466], [8.382, 8.02, 12.693], [7.504, 6.137, 14.204], [3.191, 9.409, 14.753], [5.081, 5.549, 14.292], [6.628, 6.093, 19.427], [8.464, 4.19, 18.308], [1.652, 6.48, 16.097]]}, "run_times": ["melt and quench of 2 cells with the learned potential PET-MAD, 64 runs (166 atoms): 2,042 to 5,586 s each on 4 vCPUs (AMD EPYC, Intel Xeon).", "r²SCAN relaxation, 128 runs (166 atoms): 121 to 901 s each on 16 vCPUs (AMD EPYC, Intel Xeon).", "HSE06 single point, 4 runs (166 atoms): 577 to 1,641 s each on 16 vCPUs (AMD EPYC, Intel Xeon)."]}